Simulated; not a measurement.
{"subject": "2H-MoTe₂ with Re on 12.5% of the Mo sites (1.6×10²¹ cm⁻³)", "series": ["Dopants on 12.5% of the Mo sites of 2H-MoTe₂ (1.6×10²¹ cm⁻³)", "Re on Mo in 2H-MoTe₂"], "host": {"name": "2H-MoTe₂", "space_group": "P6_3/mmc", "conventional_vectors_ang": {"a": [3.542, 0.0, 0.0], "b": [-1.771, 3.068, 0.0], "c": [0.0, 0.0, 14.181]}, "about": "Its lattice was relaxed beforehand in our DFT code, with r²SCAN+rVV10. It's the bulk layered crystal, and not a monolayer. Where the cell has several layers, only one holds a dopant.", "conduction_edge_at": "0.58 of the way from Γ to K", "valence_edge_at": "Γ"}, "cell": {"about": "One neutral dopant in a periodic cell with the undoped lattice, so the dopants form an ordered array, all of them substitutional, with no pairs, clusters or compensating defects. It doesn't show whether so much can be dissolved, or how much of it would be active in a real sample. In particular, one neutral dopant can't form a negative DX centre by taking another's electron.", "formula": "Mo7Te16Re", "nearest_dopants_apart_ang": 7.1, "vectors_ang": [[3.542, -6.135, 0.0], [-3.542, -6.135, 0.0], [0.0, 0.0, -14.181]]}, "structure": {"method": "r²SCAN+rVV10 in VASP 6.6.1 (our patched build), on a k-mesh of 4×4×4, shifted off Γ, with our own optimiser. PBEsol first relaxed 6 starts with no symmetry in a cell of 72 atoms: the dopant on its site, with its neighbours moved out or in, with a bond broken in either of two ways, and shaken. r²SCAN+rVV10 then relaxed the lowest few there, each with the symmetry that it nearly had, and the best once more with no symmetry and a bond stretched. The lowest, and up to three others that might be lower at this concentration, were then relaxed in this cell. A form with less symmetry is taken only if it's lower by about 0.03 eV. In r²SCAN+rVV10, a dopant whose valence differs from the replaced atom's began with a moment, and unless one is given lost it, or was lower without it. A hybrid's own relaxation, which wasn't run, might trap a carrier that this leaves free.", "site": "Mo site, beside 6 Te", "point_group": "mm2", "keeps_the_site's_symmetry": false, "dopant's_move_ang": 0.23, "bonds_ang": ["Te 2.662", "Te 2.662", "Te 2.719", "Te 2.719", "Te 2.719", "Te 2.719"], "moment_bohr_magnetons": 0.99, "the_replaced_atom's_bonds_ang": ["Te 2.722", "Te 2.722", "Te 2.722", "Te 2.722", "Te 2.722", "Te 2.722"], "atoms_near_the_dopant_ang": ["Re 0.000 0.000 0.000", "Te 0.000 1.880 1.885", "Te 0.000 1.880 -1.885", "Te -1.716 -1.220 1.720", "Te -1.716 -1.220 -1.720", "Te 1.716 -1.220 1.720", "Te 1.716 -1.220 -1.720", "Mo 1.726 2.771 0.000", "Mo -1.726 2.771 0.000"], "other_forms": [{"energy_over_it_eV": 0.1, "site": "Mo site, beside 6 Te", "point_group": "-6m2", "keeps_the_site's_symmetry": true, "dopant's_move_ang": 0.0, "bonds_ang": ["Te 2.689", "Te 2.689", "Te 2.689", "Te 2.689", "Te 2.689", "Te 2.689"]}], "notes": ["Another site or form lies close, and the other methods might prefer it."]}, "lattice_strain": {"method": "r²SCAN+rVV10 in VASP 6.6.1 (our patched build): the doped cell's stress, less the undoped cell's and corrected for the plane waves' cutoff and the forces left on its atoms, over the host's stiffness. This is the strain that would free the cell, to first order, averaged over the dopant's orientations. It includes the free carriers' own effect. The bands below are at the undoped lattice, and the gap's further change is the undoped host's under this strain, in r²SCAN+rVV10.", "known_error": "Against measured lattices, for 17 dopants in Si, Ge, diamond, GaAs, GaSb and two oxides, the median error in the strain over the dopants' density was 0.25 Å³, or 9%, with every sign right, which passed our check. In those oxides, Nb's in SrTiO₃ was 1% too large, and Sn's in In₂O₃ 37% too small. It has no layered host.", "mean_linear_strain_percent": 0.009, "by_axis_percent": {"across c": 0.128, "along c": -0.228}, "linear_strain_over_the_dopants'_density_ang3": 0.06, "gap's_further_change_eV": -0.015}, "bands": {"method": "Each method is a self-consistent run in VASP 6.6.1 (our patched build) on the structure above, with a Gaussian smearing of 0.08 eV and no spin–orbit coupling. Our own script unfolds its orbitals by projecting them on the host's Bloch states. A doped cell's band edge is where most of the weight of the host's edge state has gone, so the dopant's own states may lie in the gap beyond it. Where the dopant splits degenerate states, an edge or valley is the mean of those that fold onto one k-point of the cell. Changes are from the same cell with no dopant, and an edge's own shift is against the mean potential at the cores of the host's atoms beyond the dopant's neighbours. A share on an atom is that of the weight within all the atoms' spheres. Carriers count as free where over half of their orbital (or 35%, if that gives a whole number of them) lies on the host's few states nearest the edge, or nearly all on its nearest dozen, and the edge itself holds some. Two filled orbitals that share one such state evenly count as one. The plane waves reach 330 eV, with the PAW files Mo_sv, Re_pv and Te_GW. Levels are from the doped cell's valence edge, and their ranges are over the k-points that were run. The dopant's own are the states with over a quarter of their weight on it, within the energies that were looked at. For these levels, an edge that isn't well defined is taken as the undoped cell's, aligned by the potential at the cores, or, in a cell with no free carriers or partly filled band, as its lowest empty level, if that is higher.", "known_error": "Which of a dopant's carriers are bound, and its own levels, weren't checked against measurements, and one dopant in a cell can't be a mixture of charge states. Mo on 6.25% of In₂O₃'s In sites has no free electrons here in HSE06, though measured Mo-doped films have 2 to 5×10²⁰ cm⁻³. In our tests on F in ZnO and Al in Si, a cutoff of 620 eV with finer grids moved the meta-GGAs' change of gap, Fermi level and mass by at most 1%. For Al in 54 atoms of Si, a finer k-mesh moved HSE06's by 3%, 1% and under 1%. The array's shape matters. For 147 dopants in two shapes of cell, scaled to one concentration, r²SCAN's change of gap differed by a median of 0.012 eV (28% of it), and for one in ten by over 0.04 eV, or more than its own size. ", "HSE06, a screened hybrid": {"k_mesh": "3×3×3, through Γ", "spin": "It was started with a moment, and the array's moments are all parallel. An edge's level is the two spins' mean.", "outcome": "It gives no free carriers.", "moment_bohr_magnetons": {"cell": 1.0, "in_the_dopant's_sphere": 0.44, "in_its_neighbours'": -0.05}, "undoped_gap_eV": 1.181, "conduction_edge": {"note": "It isn't well defined, since the dopant spreads its weight over levels that lie well apart.", "split_in_the_minority_spin_between": [{"shift_eV": -0.125, "weight_percent": 41}, {"shift_eV": 0.025, "weight_percent": 47}]}, "valence_edge": {"shift_eV": -0.078, "weight_kept_percent": 94, "on_the_dopant_percent": 6.8, "minority_spin_over_majority_eV": 0.1}, "gap_between_the_cell's_filled_and_empty_bands_at_the_k_points_run_eV": 0.568, "next_valleys": [{"band": "conduction", "at": "K", "from_the_edge_when_undoped_eV": 0.175, "change_eV": null}, {"band": "valence", "at": "K", "from_the_edge_when_undoped_eV": 0.054, "change_eV": -0.073}], "impurity_bands_in_the_gap": [{"spin": "majority", "mean_eV": 0.41, "range_eV": [0.16, 0.49], "filled_percent": 100, "on_the_dopant_percent": 27, "on_its_neighbours_percent": 16, "can_hold_electrons": 1}], "energies_looked_at_eV": [-0.9, 2.6]}, "r²SCAN, a meta-GGA": {"k_mesh": "6×6×6, shifted off Γ", "spin": "It was started with a moment, and the array's moments are all parallel. An edge's level is the two spins' mean.", "outcome": "It gives no free carriers.", "moment_bohr_magnetons": {"cell": 0.97, "in_the_dopant's_sphere": 0.43, "in_its_neighbours'": -0.02}, "undoped_gap_eV": 0.878, "conduction_edge": {"note": "It isn't well defined, since the dopant spreads its weight over levels that lie well apart.", "split_in_the_minority_spin_between": [{"shift_eV": -0.159, "weight_percent": 34}, {"shift_eV": 0.011, "weight_percent": 53}]}, "valence_edge": {"shift_eV": -0.072, "weight_kept_percent": 95, "on_the_dopant_percent": 6.8, "minority_spin_over_majority_eV": 0.079}, "gap_between_the_cell's_filled_and_empty_bands_at_the_k_points_run_eV": 0.088, "next_valleys": [{"band": "conduction", "at": "K", "from_the_edge_when_undoped_eV": 0.139, "change_eV": null}, {"band": "valence", "at": "K", "from_the_edge_when_undoped_eV": 0.071, "change_eV": -0.077}], "impurity_bands_in_the_gap": [{"spin": "majority", "mean_eV": 0.51, "range_eV": [0.24, 0.63], "filled_percent": 98, "on_the_dopant_percent": 29, "on_its_neighbours_percent": 14, "can_hold_electrons": 1}], "energies_looked_at_eV": [-1.0, 2.2]}, "TASK, a meta-GGA made for band gaps": {"k_mesh": "6×6×6, shifted off Γ", "spin": "It was started with a moment, and the array's moments are all parallel. An edge's level is the two spins' mean.", "outcome": "It gives no free carriers.", "moment_bohr_magnetons": {"cell": 0.99, "in_the_dopant's_sphere": 0.54, "in_its_neighbours'": -0.12}, "undoped_gap_eV": 1.085, "conduction_edge": {"note": "It isn't well defined, since the dopant spreads its weight over levels that lie well apart.", "split_in_the_minority_spin_between": [{"shift_eV": -0.196, "weight_percent": 23}, {"shift_eV": 0.004, "weight_percent": 63}]}, "valence_edge": {"shift_eV": -0.073, "weight_kept_percent": 95, "on_the_dopant_percent": 6.8, "minority_spin_over_majority_eV": 0.089}, "gap_between_the_cell's_filled_and_empty_bands_at_the_k_points_run_eV": 0.179, "next_valleys": [{"band": "conduction", "at": "K", "from_the_edge_when_undoped_eV": 0.027, "change_eV": null}, {"band": "valence", "at": "K", "from_the_edge_when_undoped_eV": 0.038, "change_eV": -0.082}], "impurity_bands_in_the_gap": [{"spin": "majority", "mean_eV": 0.58, "range_eV": [0.31, 0.7], "filled_percent": 100, "on_the_dopant_percent": 29, "on_its_neighbours_percent": 13, "can_hold_electrons": 1}], "energies_looked_at_eV": [-0.9, 2.4]}, "LAK, a meta-GGA made for gaps and bonding": {"k_mesh": "6×6×6, shifted off Γ", "spin": "It was started with a moment, and the array's moments are all parallel. An edge's level is the two spins' mean.", "outcome": "It gives no free carriers.", "moment_bohr_magnetons": {"cell": 1.0, "in_the_dopant's_sphere": 0.58, "in_its_neighbours'": -0.08}, "undoped_gap_eV": 0.942, "gap_change_eV": -0.02, "conduction_edge": {"shift_eV": -0.095, "weight_kept_percent": 53, "on_the_dopant_percent": 11.0, "split_in_the_minority_spin_between": [{"shift_eV": -0.096, "weight_percent": 53}, {"shift_eV": 0.05, "weight_percent": 34}], "minority_spin_over_majority_eV": -0.002}, "valence_edge": {"shift_eV": -0.075, "weight_kept_percent": 95, "on_the_dopant_percent": 6.7, "minority_spin_over_majority_eV": 0.102}, "gap_between_the_cell's_filled_and_empty_bands_at_the_k_points_run_eV": 0.346, "next_valleys": [{"band": "conduction", "at": "K", "from_the_edge_when_undoped_eV": 0.171, "change_eV": null}, {"band": "valence", "at": "K", "from_the_edge_when_undoped_eV": 0.025, "change_eV": -0.068}], "impurity_bands_in_the_gap": [{"spin": "majority", "mean_eV": 0.43, "range_eV": [0.18, 0.53], "filled_percent": 100, "on_the_dopant_percent": 25, "on_its_neighbours_percent": 14, "can_hold_electrons": 1}], "energies_looked_at_eV": [-0.9, 2.3], "notes": ["The cell's own gap is narrower than that between these edges, since other states lie between them."]}, "agreement": "The methods agree on the number of free carriers."}, "run_times": ["PBEsol relaxation of a doped cell in VASP, 8 runs (72 atoms): 581 to 2,420 s each on 16 vCPUs (AMD EPYC, Intel Xeon).", "r²SCAN+rVV10 relaxation of a doped cell in VASP, 4 runs (72 atoms): 1,689 to 5,459 s each on 32 vCPUs (AMD EPYC, Intel Xeon).", "r²SCAN+rVV10 relaxation of a doped cell in VASP, 2 runs (24 atoms): 842 to 1,110 s each on 16 vCPUs (Intel Xeon).", "r²SCAN+rVV10 stress of the doped cell in VASP (24 atoms): 1,305 s on 32 vCPUs (AMD EPYC).", "r²SCAN+rVV10 stress of the undoped cell in VASP (24 atoms): 532 s on 16 vCPUs (AMD EPYC).", "r²SCAN bands of the doped cell in VASP (24 atoms): 704 s on 32 vCPUs (AMD EPYC).", "r²SCAN bands of the undoped cell in VASP (24 atoms): 203 s on 32 vCPUs (AMD EPYC).", "r²SCAN bands of the undoped cell with carriers in a uniform background in VASP (24 atoms): 274 s on 32 vCPUs (AMD EPYC).", "TASK bands of the doped cell in VASP (24 atoms): 1,075 s on 32 vCPUs (AMD EPYC).", "TASK bands of the undoped cell in VASP (24 atoms): 233 s on 32 vCPUs (AMD EPYC).", "TASK bands of the undoped cell with carriers in a uniform background in VASP (24 atoms): 240 s on 32 vCPUs (Intel Xeon).", "LAK bands of the doped cell in VASP (24 atoms): 692 s on 32 vCPUs (AMD EPYC).", "LAK bands of the undoped cell in VASP (24 atoms): 266 s on 32 vCPUs (AMD EPYC).", "HSE06 bands of the doped cell in VASP (24 atoms): 5,905 s on 32 vCPUs (Intel Xeon).", "HSE06 bands of the undoped cell in VASP (24 atoms): 2,300 s on 32 vCPUs (AMD EPYC)."]}